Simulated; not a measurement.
{"formula": "CuAuAl2S4", "space_group": "I-42m", "property": "effective masses", "method": {"name": "r²SCAN without spin–orbit coupling or phonons, as the bare bands' conductivity masses, averaged over each edge's carriers at 300 K", "program": "The DFT code and BoltzTraP2 26.3.1", "known_error": "In our tests against HSE06 with spin–orbit coupling, r²SCAN's mean masses were 8% off for the electrons of 12 semiconductors and 13% off for the holes of nine, which were mostly too light."}, "notes": ["A carrier's mass is the harmonic mean over directions.", "The distance to the next band is the least at one k-point, among the states within 0.1 eV of the edge.", "Spin–orbit coupling on its heavy atoms can change the masses markedly.", "Spin–orbit coupling splits a degenerate valence top, and can make the holes' density-of-states mass lighter.", "The remaining notes are on the crystal's structure and ground state.", "r²SCAN puts Cu's and Ag's filled d levels too high, so such a compound's gap is typically 0.6 to 1.1 eV too narrow, and can close."], "values": {"electron_mass_mₑ": 0.23, "electron_masses_by_direction_mₑ": {"in the ab plane": 0.21, "along c": 0.29}, "electron_density_of_states_mass_mₑ": 0.23, "effective_density_of_conduction_states_at_300_K_per_cm3": 2.7e+18, "conduction_bottom_at": "Γ", "distance_to_the_next_conduction_band_eV": 1.26, "hole_mass_mₑ": 1.2, "hole_masses_by_direction_mₑ": {"in the ab plane": 1.3, "along c": 1.0}, "hole_density_of_states_mass_mₑ": 2.0, "effective_density_of_valence_states_at_300_K_per_cm3": 6.8e+19, "valence_top_at": "Γ", "distance_to_the_next_valence_band_eV": 0.0}, "structure": {"cell": {"a": 5.324, "c": 11.023}, "sites": [["Cu", "2a", 0, 0, 0], ["Au", "2b", 0, 0, 0.5], ["Al", "4d", 0, 0.5, 0.25], ["S", "8i", 0.234, 0.234, 0.1338]], "relaxed_in": "r²SCAN", "starting_structure": "a calculated one from the Alexandria database"}, "ground_state": {"method": "r²SCAN", "program": "dft", "energy_above_hull_meV_per_atom": 99, "magnetic_order": "none"}, "notes_on_the_results": {"notes": ["Two bands meet at the valence top, to within 5 meV."]}, "run_times": {"this_property": ["r²SCAN single point with band energies, 4 runs (8 atoms, 75 k-points): from 11 s (bands at 46 k-points) to 25 s (bands at 174 k-points) on 4 vCPUs (AMD EPYC), summing to 63 s.", "r²SCAN single point with band energies, 2 runs (8 atoms, 75 k-points, bands at 320 k-points): 9 s each on 16 vCPUs (AMD EPYC).", "BoltzTraP2, band interpolation and Boltzmann transport (8 atoms, 3 bands, 362 irreducible k-points): 16 s on 4 vCPUs (AMD EPYC).", "Together these used 10 vCPU-minutes."]}}